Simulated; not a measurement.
{"formula": "MnSb2O6", "space_group": "P-31m", "property": "electronic permittivity and Born charges", "method": {"name": "HSE06 perturbation theory, with the ions held, on the structure from r²SCAN+U (U = 1.7 eV on Mn), in its magnetic order", "program": "dft", "known_error": "In our tests of HSE06 on 15 magnetic insulators, beside four in which it gave no value or didn't finish, the electronic permittivity was typically 6% from the measured one, and no crystal's mean error was much over 10%, except in two compounds of Eu, whose values were 20 and 51% too high."}, "notes": ["The indices and the reflectance, at normal incidence, hold well below the gap and above the vibrations, and the polarisability is by Clausius and Mossotti's relation. A single permittivity is a mean over directions, and the single index and the reflectance follow from the mean electronic permittivity. The principal indices are listed lowest first, and the birefringence is their spread.", "Tensors have x along a and y in the plane of a and b, and a Born tensor is that of the atom at its site's listed position, with a row for each direction of the field.", "The structure's stability wasn't tested in HSE06.", "The values leave out spin–orbit coupling.", "The remaining notes are on the crystal's structure and ground state.", "A real form can lie above another if it is made at high pressure or temperature. DFT can also misrank two forms, as r²SCAN puts rutile above anatase, and hcp Co above bcc.", "In our tests on oxides of divalent Mn or Ni, the gap in r²SCAN with a U was mostly too narrow, by up to 1.8 eV.", "r²SCAN+U can choose the wrong magnetic order, or give one to a crystal that really has none."], "caution": "The crystal's structure or ground state is in some doubt; see the notes after the results.", "structure": {"cell": {"a": 5.219, "c": 4.66}, "sites": [["Mn", "1a", 0, 0, 0], ["Sb", "2d", "1/3", "2/3", 0.5], ["O", "6k", 0.3576, 0, 0.2698]], "relaxed_in": "r²SCAN+U (U = 1.7 eV on Mn)", "starting_structure": "a measured one from the Crystallography Open Database"}, "values": {"electronic_permittivity": 3.68, "refractive_index": 1.92, "principal_refractive_indices": [1.809, 1.972, 1.972], "birefringence": 0.163, "reflectance_below_the_gap": 0.099, "electronic_polarisability_Å3_per_formula_unit": 12.4, "electronic_permittivity_tensor": [[3.89, 0, 0], [0, 3.89, 0], [0, 0, 3.27]], "born_charges_e": [{"site": "Mn", "mean": 2.68, "tensor": [[2.57, 0, 0], [0, 2.57, 0], [0, 0, 2.9]]}, {"site": "Sb", "mean": 4.49, "tensor": [[5.08, 0, 0], [0, 5.08, 0], [0, 0, 3.3]]}, {"site": "O", "mean": -1.94, "tensor": [[-1.79, 0, -0.43], [0, -2.46, 0], [-0.52, 0, -1.58]]}]}, "ground_state": {"method": "r²SCAN+U", "program": "dft", "energy_above_hull_meV_per_atom": 27, "magnetic_order": "antiferromagnetic"}, "notes_on_the_results": {"notes": ["The remaining notes are on the crystal's structure and ground state.", "The crystal lies 27 meV per atom above another structure of this formula, a measured one (COD 1530956) in space group P321.", "In rougher runs, whose k-points may differ, another magnetic order has nearly the lowest one's energy, and a gap in r²SCAN+U that is about 0.3 eV narrower."]}, "run_times": {"this_property": ["HSE06 single point (18 atoms, 32 k-points, spin-polarised): 24 s on 16 vCPUs (AMD EPYC).", "HSE06 DFPT permittivity and Born charges with their ground state (18 atoms, 32 k-points, 144-point k-mesh for the field's response in a reduced basis, 18-point k-mesh for the exact exchange in that response, spin-polarised): 31 min on 32 vCPUs (AMD EPYC).", "Together these used 17 vCPU-hours."]}}